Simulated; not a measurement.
{"formula": "Sr2Sc2Sb2S", "space_group": "I4/mmm", "property": "relaxed structure and formation energy", "method": {"name": "r²SCAN+rVV10", "program": "dft", "known_error": "On compounds with a large volume per atom in our tests, it missed measured formation enthalpies by 0.06 eV per atom and volumes by 1.7% on average. Its competing phases and elements may have used any of our builds. Put on one zero, their energies agreed within 0.13 meV per atom in nine of ten, but about one magnetic run in fifty ended in another state."}, "notes": ["A learned potential took the relaxation's first steps, and DFT finished it. No distortion of lower symmetry was looked for, except any that an order of spins or orbitals brings, so the crystal may be unstable against one.", "The values with spin–orbit coupling rest on a further run, with no atom moved and the spins started along c. All the others leave it out.", "The hull is built from a list of measured and predicted phases of these elements, in the same method. Most of those were relaxed by a learned potential and then loosely by DFT, which in a few left the potential's cell as it was.", "In our tests the cohesive energies of 22 transition metals missed by 0.4 eV per atom on average, and a compound carries its elements' errors in proportion.", "The states at the Fermi level are averaged over about 0.1 eV.", "Our list of phases has no other structure of this formula, so none was compared."], "caution": "Some of these results are doubtful; see the notes after them.", "values": {"formation_energy_eV_per_atom": -1.401, "energy_above_hull_meV_per_atom": 96, "cohesive_energy_eV_per_atom": 4.4, "band_gap_eV": 0.0, "states_at_fermi_level_per_eV_per_atom": 0.72, "unenhanced_sommerfeld_coefficient_mJ_per_K2_per_mol_of_atoms": 1.71, "density_g_per_cm3": 4.54, "volume_Å3_per_atom": 28.25, "magnetic_order": "ferromagnetic", "kind_of_order_is_decided_in_this_method": true, "net_moment_μB_per_formula_unit": 1.42, "formation_energy_with_spin_orbit_eV_per_atom": -1.401, "band_gap_with_spin_orbit_eV": 0.0, "states_at_fermi_level_with_spin_orbit_per_eV_per_atom": 0.72, "dimensions_of_bonding": 3, "is_polar": false, "nearest_neighbours_Å": {"Sc–S": 2.43, "Sr–S": 2.92, "Sc–Sb": 3.2}, "neighbours": {"Sr": "1 S at 2.92 Å and 5 Sb (1 at 3.40 and 4 at 3.53 Å)", "Sc": "2 S at 2.43 Å (180° apart), 4 Sb at 3.20 Å and 4 Sc at 3.43 Å", "Sb": "4 Sc at 3.20 Å and 5 Sr (1 at 3.40 and 4 at 3.53 Å)", "S": "4 Sc at 2.43 Å and 2 Sr at 2.92 Å [SSc₄Sr₂ octahedron]"}, "shortest_distances_of_other_pairs_Å": {"Sr–Sc": 3.79}, "lowest_mixture_of_other_formulas": [{"formula": "Sc5Sb3", "space_group": "Pnma", "share_of_atoms": 0.416, "formation_energy_eV_per_atom": -0.991, "structure_is_from": "the Materials Project"}, {"formula": "SrS", "space_group": "Fm-3m", "share_of_atoms": 0.286, "formation_energy_eV_per_atom": -2.489, "structure_is_from": "the Materials Project"}, {"formula": "Sr11ScSb9", "space_group": "Iba2", "share_of_atoms": 0.273, "formation_energy_eV_per_atom": -1.265, "structure_is_by_analogy": true}, {"formula": "ScSb", "space_group": "Fm-3m", "share_of_atoms": 0.026, "formation_energy_eV_per_atom": -1.13, "structure_is_from": "the Materials Project"}], "energy_above_that_mixture_meV_per_atom": 96}, "structure": {"cell": {"a": 4.851, "c": 16.807}, "sites": [["Sr", "4e", 0, 0, 0.1736], ["Sc", "4c", 0, 0.5, 0], ["Sb", "4e", 0, 0, 0.376], ["S", "2a", 0, 0, 0]], "relaxed_in": "r²SCAN+rVV10", "before_relaxation": {"source": "a calculated one from the Alexandria database", "space_group": "I4/mmm", "cell": {"a": 4.883, "c": 16.883}, "sites": [["Sr", "4e", 0, 0, 0.1736], ["Sc", "4c", 0, 0.5, 0], ["Sb", "4e", 0, 0, 0.377], ["S", "2a", 0, 0, 0]]}}, "notes_on_the_results": {"notes": ["The formation energy is relative to fcc Sr (ferromagnetic in r²SCAN+rVV10, unlike the real metal; the moments lower that metal by about 8 meV per Sr atom), hcp Sc (ferromagnetic in r²SCAN+rVV10, unlike the real metal; the moments lower that metal by about 40 meV per Sc atom), rhombohedral Sb and orthorhombic S₈.", "DFT often gives a metal weak moments that the real one lacks, so this one's may not be real."]}, "run_times": {"relaxation_and_ground_state": ["The learned potential PET-MAD, first guess at the structure, which DFT may not use (7 atoms): 12 s on 4 vCPUs (AMD EPYC).", "r²SCAN+rVV10 single point, 6 runs (7 atoms): from 6 s (243 k-points, light settings) to 24 s (243 k-points, spin-polarised, light settings) on 4 vCPUs (AMD EPYC), summing to 81 s.", "r²SCAN+rVV10 single point, 6 runs (spin-polarised): from 8 s (14 atoms, 128 k-points, light settings) to 19 s (14 atoms, 200 k-points) on 16 vCPUs (AMD EPYC), summing to 79 s.", "r²SCAN+rVV10 relaxation, 2 runs (spin-polarised, 4 steps): 10 s (7 atoms, 243 k-points) and 22 s (14 atoms, 200 k-points) on 16 vCPUs (AMD EPYC).", "r²SCAN+rVV10 single point with band energies (7 atoms, 400 k-points, bands at 127 k-points, spin-polarised): 17 s on 16 vCPUs (AMD EPYC).", "r²SCAN+rVV10 single point with density of states (7 atoms, 147 k-points, 1,176-point k-mesh for the density of states, spin-polarised): 13 s on 16 vCPUs (AMD EPYC).", "r²SCAN+rVV10+SOC single point with density of states (7 atoms, 147 k-points, 1,176-point k-mesh for the density of states): 27 s on 16 vCPUs (AMD EPYC).", "Together these used 51 vCPU-minutes."]}}